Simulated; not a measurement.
{"formula": "CuTi2O2(PO4)2", "space_group": "P2_1/c", "property": "refractive index and optical absorption", "method": {"name": "r²SCAN by independent particles, moved to HSE06's gap, without excitons, local fields, phonons or spin–orbit coupling", "program": "dft", "known_error": "We have no test on magnets, and in our tests on 54 other crystals with direct gaps over 1.2 eV, it missed the refractive index measured below the gap by 3% on average."}, "notes": ["The onsets share the error of HSE06's gap. In our tests on nine magnetic oxides of copper, HSE06's gap was always wider than the measured one, by 1.4 eV on average.", "The remaining notes are on the crystal's structure and ground state.", "r²SCAN can choose the wrong magnetic order, or give one to a crystal that really has none."], "caution": "Some of these results are doubtful; see the notes after them.", "structure": {"cell": {"a": 7.055, "b": 7.845, "c": 7.281, "beta": 119.11}, "sites": [["Cu", "2a", 0, 0, 0], ["Ti", "4e", 0.2626, 0.2184, 0.4644], ["P", "4e", 0.2502, 0.5977, 0.2521], ["O", "4e", 0.0565, 0.7122, 0.1221], ["O", "4e", 0.1843, 0.029, 0.8755], ["O", "4e", 0.2248, 0.1474, 0.2222], ["O", "4e", 0.3126, 0.0096, 0.6142], ["O", "4e", 0.4413, 0.7075, 0.4032]], "relaxed_in": "r²SCAN", "starting_structure": "a calculated one from the Materials Project"}, "values": {"refractive_index_at_long_wavelengths": 1.84, "electronic_permittivity": 3.4, "refractive_index_at_589_nm": 1.88, "refractive_index_at_589_nm_by_polarisation": {"along b": 1.82, "at 12° from a": 1.82, "at 17° from c": 1.98}, "birefringence_at_long_wavelengths": 0.143, "birefringence_at_589_nm": 0.157, "abbe_number": 37, "onset_of_direct_absorption_at_1_per_μm_eV": 4.73, "onset_above_band_gap_eV": 0.76, "onset_of_direct_absorption_at_10_per_μm_eV": 5.65, "direct_absorption_at_589_nm_per_μm": 0, "efficiency_of_an_ideal_solar_cell_0.5_μm_thick_by_direct_absorption_percent": 0.0}, "ground_state": {"method": "r²SCAN", "program": "dft", "energy_above_hull_meV_per_atom": 0, "magnetic_order": "ferromagnetic", "kind_of_order_is_decided_in_this_method": false}, "notes_on_the_results": {"notes": ["Every transition is moved up by 2.54 eV, which makes the least direct gap 3.96 eV, as in HSE06. That is also its band gap.", "The transition across r²SCAN's least direct gap, at Γ, is forbidden or nearly so: its Kane energy 2|p|²/m is under 0.01 eV. The first transition at that point whose mean Kane energy is 1 eV or more lies 2.77 eV higher.", "Direct absorption that is under 1 per μm, but can still matter in a thick piece, begins at the least direct gap of 3.96 eV.", "Some polarisation reaches 1 per μm at 4.23 eV, but from 4.29 to 4.67 eV none does, and only at 4.76 eV do they all. The first polarisation lies along b and the last nearly perpendicular to the bc plane, 90° apart. In between, the strongest absorption falls back to 0.00 per μm, at 4.49 eV.", "Up to 11 eV, the mean ε₂, smoothed, has a peak of 4.1 at 7.4 eV.", "The shift exceeds the gap that it corrects, so the strength of the absorption near the edge is uncertain. Where that absorption is strong, the index is uncertain too, even at long wavelengths. In a magnet one shift for all transitions is crude, and those within an ion's own shell, which colour many such crystals, are missing.", "A weaker band lies below the main absorption, and the onset at 1 per μm may be either's.", "The remaining notes are on the crystal's structure and ground state.", "The magnetic order is undecided, since the lowest states are too close to rank with confidence.", "The gap depends on the order: in r²SCAN and on the same k-points, another state, with opposed spins and no net moment, has a gap that is 0.16 eV wider.", "Without a U, the gap in r²SCAN of a compound with moments on an open d shell can be several times too narrow."]}, "run_times": {"this_property": ["HSE06 single point with band energies (30 atoms, 3×3×3 k-mesh, bands at 1 k-point, spin-polarised): 70 s on 16 vCPUs (AMD EPYC).", "r²SCAN single point with independent-particle optics, 2 runs (30 atoms, 144 k-points, spin-polarised): 58 s (1 k-point for the optics, 58 empty bands) and 21 min (101 empty bands) on 16 vCPUs (AMD EPYC).", "Together these used 6.3 vCPU-hours."]}}